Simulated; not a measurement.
{"formula": "Ca3BN3", "space_group": "P4/mmm", "property": "refractive index and optical absorption", "method": {"name": "r²SCAN by independent particles, moved to HSE06's gap, without excitons, local fields, phonons or spin–orbit coupling", "program": "dft", "known_error": "In our tests on 54 crystals with direct gaps over 1.2 eV, it missed the refractive index measured below the gap by 3% on average, while Abbe numbers were about a quarter too high, and absorption near the edge was often only half the measured."}, "notes": ["Local fields, which are strong in a molecule or a molecular ion, would lower the index most along its bonds, and can halve the birefringence.", "The onsets share the error of HSE06's gap. In our tests on 150 semiconductors to which it gave 1 to 4 eV, HSE06 missed the measured gap by 0.3 eV on average, and was up to about 1 eV too narrow in ionic ones."], "caution": "Some of these results are doubtful; see the notes after them.", "structure": {"cell": {"a": 3.547, "c": 8.108}, "sites": [["Ca", "1a", 0, 0, 0], ["Ca", "2h", 0.5, 0.5, 0.2771], ["B", "1b", 0, 0, 0.5], ["N", "1c", 0.5, 0.5, 0], ["N", "2g", 0, 0, 0.334]], "relaxed_in": "r²SCAN", "starting_structure": "a measured one from the Crystallography Open Database"}, "values": {"refractive_index_at_long_wavelengths": 2.2, "electronic_permittivity": 4.85, "refractive_index_at_589_nm": 2.4, "refractive_index_at_589_nm_by_polarisation": {"across c": 2.22, "along c": 2.71}, "birefringence_at_long_wavelengths": 0.414, "birefringence_at_589_nm": 0.496, "abbe_number": null, "onset_of_direct_absorption_at_1_per_μm_eV": 2.25, "onset_above_band_gap_eV": 0.92, "onset_of_direct_absorption_at_10_per_μm_eV": 2.86, "direct_absorption_at_589_nm_per_μm": 0.09, "efficiency_of_an_ideal_solar_cell_0.5_μm_thick_by_direct_absorption_percent": 11.2}, "ground_state": {"method": "r²SCAN", "program": "dft", "energy_above_hull_meV_per_atom": 0, "magnetic_order": "none"}, "notes_on_the_results": {"notes": ["Every transition is moved up by 0.44 eV, which makes the least direct gap 1.34 eV, as in HSE06. That is also its band gap, to within 0.02 eV.", "The transition across r²SCAN's least direct gap, at Γ, is weak: its Kane energy 2|p|²/m is 0.07 eV, as a mean over polarisations (0.10 across c and 0.00 along c). That is summed over the 2 transitions within about 0.03 eV of the lowest. The first transition at that point whose mean Kane energy is 1 eV or more lies 0.88 eV higher.", "Direct absorption that is under 1 per μm, but can still matter in a thick piece, begins at the least direct gap of 1.34 eV.", "Some polarisation reaches 1 per μm at 2.23 eV, and at 2.59 eV all of them do, a spread of 0.36 eV. By axis, it is first reached at 2.23 eV across c and 2.59 eV along c.", "Up to 8 eV, the mean ε₂, smoothed, has peaks of 3.8 at 3.4 eV, 7.0 at 5.5 eV and 4.1 at 6.5 eV.", "Light of 589 nm lies above the direct gap, so the index there is the real part of a complex one, which we haven't tested and which can change fast with the wavelength. The mean index rises by 0.1779 from 656 to 486 nm, for an Abbe number of 7.9, which doesn't count, since the crystal absorbs at or near those wavelengths.", "Sunlight (AM1.5G) offers 35.3 mA/cm² above the band gap of 1.33 eV, of which a film 500 nm thick on a mirror, with no reflection at its front, absorbs 12.1. With only the radiative loss of a perfect absorber with that gap, a film's efficiency would be 11.2%.", "The remaining notes are on the crystal's structure and ground state.", "At its size, the gap in r²SCAN is typically 20 to 40% too narrow, by our tests, and can be under half the real one."]}, "run_times": {"this_property": ["HSE06 single point (7 atoms, 144 k-points): 8 s on 16 vCPUs (AMD EPYC).", "r²SCAN single point with independent-particle optics, 2 runs (7 atoms, 294 k-points): 7 s (1 k-point for the optics, 25 empty bands) and 2.0 min (38 empty bands) on 4 vCPUs (AMD EPYC).", "Together these used 11 vCPU-minutes."]}}